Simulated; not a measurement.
{"formula": "CaMgGe", "space_group": "P-62m", "property": "refractive index and optical absorption", "method": {"name": "r²SCAN with spin–orbit coupling, by independent particles, with the shift that would give HSE06's gap without the coupling, and without excitons, local fields or phonons", "program": "dft"}, "notes": ["Optical spectrum by independent particles, in the DFT code with r²SCAN and spin–orbit coupling, on the structure that r²SCAN relaxed, without excitons, local fields or phonons. Each transition is smeared by 0.1 eV, which limits how well an onset is placed."], "caution": "Some of these results are doubtful; see the notes after them.", "values": {"refractive_index_at_589_nm": null, "onset_of_direct_absorption_at_1_per_μm_eV": null}, "structure": {"cell": {"a": 7.312, "c": 4.473}, "sites": [["Ca", "3f", 0.4225, 0, 0], ["Mg", "3g", 0.7481, 0, 0.5], ["Ge", "1a", 0, 0, 0], ["Ge", "2d", "1/3", "2/3", 0.5]], "relaxed_in": "r²SCAN", "starting_structure": "a calculated one from the Open Quantum Materials Database"}, "ground_state": {"method": "r²SCAN", "program": "dft", "energy_above_hull_meV_per_atom": 13, "magnetic_order": "none"}, "notes_on_the_results": {"notes": ["Since the unshifted direct gap with the coupling is so narrow, none of the figures in these notes is given as a value.", "Every transition is moved up by 0.18 eV, which without the coupling would make the least direct gap 0.26 eV, as in HSE06. The coupling narrows r²SCAN's least direct gap by 0.02 eV, to 0.06 eV, which the shift makes 0.24 eV. It narrows r²SCAN's band gap by 0.02 eV, and the same change turns the 0.26 eV in HSE06 into 0.24 eV.", "Averaged over polarisations, absorption reaches 1 per μm (10⁴ cm⁻¹) at 1.12 eV, which is 0.88 eV above the band gap of 0.24 eV, and 10 per μm at 1.73 eV. At 589 nm (2.10 eV) it is 75 per μm. Direct absorption that is under 1 per μm, but can still matter in a thick piece, begins at the least direct gap of 0.24 eV.", "Some polarisation reaches 1 per μm at 0.78 eV, and at 1.13 eV all of them do, a spread of 0.35 eV. By axis, it is first reached at 0.78 eV across c and 1.01 eV along c. In between, the strongest absorption falls back to 0.92 per μm, at 0.96 eV.", "Up to 7 eV, the mean ε₂, smoothed by 0.1 eV, has a peak of 39 at 2.1 eV.", "With the ions held, the mean permittivity is 17.38 in the static limit, for a long-wave index of 4.17 and a birefringence of 0.253. At 589 nm the mean refractive index is 5.90 (5.90 across c and 6.09 along c), with a birefringence of 0.192. That photon's energy lies above the direct gap, so the index there is the real part of a complex one, and can change fast with the wavelength. The mean index doesn't rise from 656 nm to 486, where it is 6.67 and 3.78, so it has no Abbe number.", "Sunlight (AM1.5G) offers 69.0 mA/cm² above the band gap of 0.24 eV, of which a film 500 nm thick on a mirror, with no reflection at its front, absorbs 53.5. With only the radiative loss of a perfect absorber with that gap, the film's efficiency would be 1.9%.", "Without the coupling, by the same functional and shift, absorption would reach 1 per μm at 1.16 eV, which is 0.90 eV above its band gap of 0.26 eV; at 589 nm the absorption would be 77 per μm and the index 5.94; the film's efficiency would be 2.4%.", "The shift exceeds the unshifted direct gap with the coupling, so the strength of the absorption near the edge is uncertain. The coupling could be strong enough here to have inverted the bands, which this crystal's symmetry wouldn't show. If it has, this isn't an ordinary insulator's spectrum. With the coupling the unshifted direct gap is under 0.15 eV. In this sum one k-point at so narrow a gap stands for its whole cell of the mesh, or is missed, so the absorption near the edge and the permittivity can be out several times over.", "The remaining notes are on the crystal's structure and ground state.", "The crystal lies 13 meV per atom above another structure of this formula, one from the Materials Project in space group Pnma.", "In r²SCAN, a gap as narrow as this crystal's is often half the real one, or less."], "on_the_method": {"known_error": "Our tests don't cover a spectrum that fails its checks."}}, "run_times": {"this_property": ["r²SCAN single point (9 atoms, 80 k-points): 8 s on 4 vCPUs (AMD EPYC).", "HSE06 single point with band energies, 3 runs (9 atoms, 96 k-points): from 40 s (bands at 2 k-points) to 44 s (bands at 3 k-points) on 16 vCPUs (AMD EPYC), summing to 2.1 min.", "r²SCAN+SOC single point with band energies (9 atoms, 200 k-points, with a search for the band edges over many further k-points): 12 s on 16 vCPUs (AMD EPYC).", "r²SCAN+SOC ground state and band symmetries (9 atoms, 96 k-points): 29 s on 16 vCPUs (AMD EPYC).", "r²SCAN+SOC single point with independent-particle optics (9 atoms, 200 k-points, 12,800-point k-mesh for the optics, 210 bands): 9.1 min on 16 vCPUs (AMD EPYC).", "r²SCAN single point with independent-particle optics (9 atoms, 200 k-points, 12,800-point k-mesh for the optics, 105 bands): 75 s on 16 vCPUs (AMD EPYC).", "r²SCAN single point with independent-particle optics (9 atoms, 360 k-points, 105 bands, k·p interpolation between the k-points): 43 s on 4 vCPUs (AMD EPYC).", "Together these used 3.6 vCPU-hours."]}}